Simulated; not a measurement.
{"what": "The passage of one Ru atom through monolayer h-BN with a six-atom hole (one ring) whose 6 rim atoms each carry one H.", "series": ["Metals through monolayer h-BN with a six-atom hole (one ring) whose 6 rim atoms each carry one H (the metal changes)", "Ru through openings in monolayer h-BN (the opening changes)", "Ru through sheets with a six-atom hole (one ring) whose 6 rim atoms each carry one H (the sheet changes)"], "method": "Plane-wave PAW DFT in our DFT code, with a smooth cutoff about 510 eV, Gaussian smearing of 0.01 eV, a dipole correction and a search for lower electronic states at each minimum and top. Structures, and every value that names no other method, are from r²SCAN+rVV10 on Γ alone, at its own lattice constant. The values of HSE06+rVV10, rev-vdW-DF2, RPBE are single points at those structures, and not their own minima or saddles. HSE06's rVV10 has our DFT code's own fitted damping. RPBE has no dispersion. The periodic cell is neutral, with one guest, and the sheet free-standing, with no substrate, metal film or field. Energies are static, with no zero-point or thermal terms, and with collinear spin and no spin–orbit coupling.", "search": "The learned potential PET-MAD-S 1.6 proposed the structures: it dropped the atom on up to ten spots of each face (or of one, where they're alike) and put it at 16 random places in the sheet, all within 3.5 Å of the defect's middle, and relaxed 1 way through, of which 1 had its minima relaxed in DFT. The minima and tops given here were then relaxed in r²SCAN+rVV10, with every atom free and the cell fixed, the tops by a climbing elastic band. The atom was also dropped into the widest channel, and straight over the potential's best landing, in r²SCAN+rVV10 itself. The path is the lowest over all those hops, which may be joined through copies by symmetry. Hops that looked far lower than the highest weren't climbed. No path was tried on which the atom stays behind in place of one of the sheet's, so a lower route may exist.", "lab_check": "The barriers are unchecked, as we found no measured one for a metal's passage through a known opening. Against related measurements, mostly on supported sheets or bulk crystals, r²SCAN+rVV10 missed two of our marks. Taking a top under the free atom's energy plus 0.3 eV as passable, it gave 4 of 5 reported outcomes (3 of them inferred with DFT's help), but not the only one that was blocked, Au at bilayer silica. For K on graphene it gave a binding 46% (0.46 eV) stronger, and a height just over 7% lower, than those on graphite, against marks of 25% and 7%. It met our marks on 6 bond lengths in graphene's holes (1.2% off on average; 4 are EXAFS fits of N-doped carbon powders) and on adatoms' sites and magnetism (5 of 6 right, but not Co's site).", "known_errors": "The search can miss a lower path or minimum. A second one, with other random starts and twice the effort, moved 5 of 58 random cases' barriers by over 0.1 eV: one down by 0.4 eV (53%), and four up by 8 to 14%. Another learned potential led DFT to a barrier over 0.1 eV lower in 2 of 27 (by 4 to 5%), and to such a deeper minimum in 1 of 28 (by 7% of its binding). Cells about twice as large moved 10 barriers by 0.05 eV on average (1.5% of their mean, but 45% of the smallest), and their binding energies by up to 7%, though the cases that depend most on the k-mesh weren't among them. In 4 cases VASP, on the same structures, differed by up to 0.02 eV in the barrier (at most 8%) and up to 0.13 eV in the binding energy (29% of that one).", "definitions": "A minimum counts if the guest has pulled none of the sheet's atoms from its place and lies within 4.3 Å of the defect's axis, or else only where no other was found. A landing is the lowest such one that an atom dropped from that side relaxed into, which can lie within the sheet, or at which the proposed paths stopped at over 0.5 Å from the middle on that side, if the way from there has the same top. A barrier is the path's top over that landing, so it leaves out the energy to get away again afterwards. The binding energy is the free atom's and the empty sheet's, less that of the deepest minimum that counts, which needn't lie on the path. A height is over the sheet's middle plane, as that lies about the atom. The solid metal is hcp Ru.", "doubts": ["Some of these results are doubtful; see the notes after them."], "empty_sheet": {"cell": "B33N33H6", "unstrained_lattice_constant_A": 2.499, "faces_are_alike": true, "widest_straight_channel_radius_to_the_nuclei_A": 1.73, "buckling_A": 0.03, "cell_moment_muB": {"r²SCAN+rVV10": 0.0, "HSE06+rVV10": 0.0, "rev-vdW-DF2": 0.0, "RPBE": 0.0}, "highest_filled_and_lowest_empty_level_from_the_upper_vacuum_eV": {"r²SCAN+rVV10": [-6.09, -1.19], "HSE06+rVV10": [-6.64, -1.07]}, "about": "This is the lowest form that was found from starts near the plain cut. One whose atoms have hopped to other sites could be lower.", "largest_move_as_the_opening_relaxed_A": 0.18}, "free_atom_moment_muB": {"r²SCAN+rVV10": 4.0, "HSE06+rVV10": 4.0, "rev-vdW-DF2": 4.0, "RPBE": 4.0}, "outcome": "A trap lies on the path, out of which the atom has to climb about 1.5 eV in r²SCAN+rVV10, more than the barrier from above. In r²SCAN+rVV10 the opening holds the atom 0.8 eV more tightly than the perfect sheet does, so getting away costs more than passing.", "energies": {"barrier_from_above_eV": {"r²SCAN+rVV10": 0.38, "HSE06+rVV10": 0.43, "rev-vdW-DF2": 0.37, "RPBE": 0.36}, "binding_energy_eV": {"r²SCAN+rVV10": 1.74, "HSE06+rVV10": 1.4, "rev-vdW-DF2": 2.19, "RPBE": 1.31}, "top_over_the_free_atom_eV": {"r²SCAN+rVV10": -1.36, "HSE06+rVV10": -0.97, "rev-vdW-DF2": -1.82, "RPBE": -0.95}, "deepest_minimum_over_the_solid_metal_eV": {"r²SCAN+rVV10": 4.94}, "top_over_the_solid_metal_eV": {"r²SCAN+rVV10": 5.31}, "deepest_minimum_over_an_adatom_on_the_perfect_sheet_eV": {"r²SCAN+rVV10": -0.85, "HSE06+rVV10": -0.6, "rev-vdW-DF2": -1.04, "RPBE": -0.96}, "top_over_an_adatom_on_the_perfect_sheet_eV": {"r²SCAN+rVV10": -0.47, "HSE06+rVV10": -0.17, "rev-vdW-DF2": -0.66, "RPBE": -0.6}}, "agreement": {"barrier_from_above": "The 4 functionals span 0.07 eV (18% of r²SCAN+rVV10's value), and agree on the sign.", "binding_energy": "The 4 functionals span 0.88 eV (51% of r²SCAN+rVV10's value), and agree on the sign.", "top_over_the_free_atom": "The 4 functionals span 0.87 eV (64% of r²SCAN+rVV10's value), and agree on the sign."}, "landing_from_above": {"height_A": 0.28, "nearest_neighbours_A": {"H": [1.57, 1.82], "B": [2.03], "N": [2.15]}, "guest_hirshfeld_moment_muB": 0.0, "guest_bader_charge_e": 0.16, "sheet_bonds_opened": ["B–H from 1.20 to 2.48 Å"], "largest_move_of_a_sheet_atom_A": 1.68, "cell_moment_muB": {"r²SCAN+rVV10": 0.0, "HSE06+rVV10": 0.0, "rev-vdW-DF2": 0.0, "RPBE": 0.0}, "highest_filled_and_lowest_empty_level_from_the_upper_vacuum_eV": {"r²SCAN+rVV10": [-4.38, -2.46], "HSE06+rVV10": [-5.22, -1.93]}}, "top_of_the_path": {"height_A": -0.05, "nearest_neighbours_A": {"H": [1.56], "B": [1.94]}, "guest_hirshfeld_moment_muB": 0.0, "guest_bader_charge_e": 0.04, "sheet_bonds_opened": ["B–H from 1.20 to 2.31 Å"], "largest_move_of_a_sheet_atom_A": 1.53, "cell_moment_muB": {"r²SCAN+rVV10": 0.0, "HSE06+rVV10": 0.0, "rev-vdW-DF2": 0.0, "RPBE": 0.0}, "highest_filled_and_lowest_empty_level_from_the_upper_vacuum_eV": {"r²SCAN+rVV10": [-4.33, -2.55], "HSE06+rVV10": [-5.07, -2.19]}, "energy_of_bending_the_sheet_alone_eV": 4.54}, "lower_minimum_with_an_atom_of_the_sheet_out_of_its_place": {"under_the_deepest_that_counts_eV": 1.16, "height_A": 0.15, "from_the_axis_A": 1.0, "nearest_neighbours_A": {"H": [1.56, 1.63, 1.88], "N": [1.97], "B": [2.23]}, "sheet_bonds_opened": ["H–N from 1.00 to 2.79 Å"]}, "path": {"about": "From above to below, in r²SCAN+rVV10. Energies count from the landing from above, and the images' include the smearing's entropy.", "steps": [{"minimum_eV": 0.0, "height_A": 0.28, "nearest_neighbours_A": {"H": [1.57, 1.82], "B": [2.03], "N": [2.15]}}, {"hop": "climbed", "top_eV": 0.12, "images_height_A": [0.28, 0.26, 0.25, 0.13, 0.02], "images_eV": [0.0, 0.02, 0.06, 0.12, 0.1], "images_cell_moment_muB": [0, 0, 0, 0, 0]}, {"minimum_eV": 0.1, "height_A": 0.02, "nearest_neighbours_A": {"H": [1.56, 1.83], "B": [2.03], "N": [2.15]}}, {"hop": "climbed", "top_eV": 0.39, "images_height_A": [0.02, 0.29, -0.04, 0.24, 0.34, -0.05, -0.28, -0.28], "images_eV": [0.1, 0.01, -1.03, -0.23, 0.24, 0.39, 0.03, 0.0], "images_cell_moment_muB": [0, 0, 0, 0, 0, 0, 0, 0], "its_dips_relaxed": [{"minimum_eV": -1.16, "height_A": 0.15, "nearest_neighbours_A": {"H": [1.56, 1.63, 1.88], "N": [1.97], "B": [2.23]}}]}, {"minimum_eV": 0.0, "height_A": -0.28, "nearest_neighbours_A": {"H": [1.57, 1.82], "B": [2.03], "N": [2.15]}}], "crosses_this_far_from_the_axis_A": 1.0, "higher_paths_tops_eV": [0.52]}, "structures": {"about": "Cartesian positions in Å, from r²SCAN+rVV10, of the guest and of 24 of the sheet's atoms about its way.", "cell": [[14.996, 0.0, 0.0], [-7.498, 12.987, 0.0], [0.0, 0.0, 14.0]], "empty": ["B -1.25 3.62 0.00", "N 0.00 2.95 0.00", "B 2.51 -2.89 0.01", "N 2.56 -1.48 0.01", "B 2.53 1.46 0.01", "N 3.75 0.73 0.01", "B 1.25 3.62 0.00", "N 2.51 2.89 0.01", "B 3.76 -0.72 0.01", "N -3.75 0.73 -0.01", "B -2.51 -2.89 -0.01", "N -1.25 -3.62 -0.01", "B -3.76 -0.72 -0.01", "N -2.56 -1.48 -0.02", "B -2.53 1.46 -0.01", "N -2.51 2.89 0.00", "B 0.00 -2.92 0.00", "N 1.25 -3.62 0.00", "H 0.00 -1.73 -0.01", "H -1.69 -0.97 -0.02", "H -1.50 0.86 -0.01", "H 0.00 1.95 0.01", "H 1.50 0.86 0.01", "H 1.69 -0.97 0.02"], "landing_from_above": ["Ru 0.48 -0.86 0.19", "B -1.25 3.60 0.11", "N 0.00 2.93 0.10", "B 2.51 -2.95 -0.10", "N 2.50 -1.50 -0.17", "B 2.52 1.45 0.24", "N 3.73 0.71 0.09", "B 1.24 3.61 0.14", "N 2.50 2.87 0.15", "B 3.73 -0.74 0.01", "N -3.76 0.71 0.00", "B -2.50 -2.90 -0.11", "N -1.23 -3.59 -0.10", "B -3.76 -0.74 -0.07", "N -2.57 -1.49 -0.24", "B -2.54 1.44 0.11", "N -2.51 2.87 0.09", "B 0.03 -2.82 -0.06", "N 1.26 -3.64 -0.14", "H 0.11 -0.69 -1.32", "H -1.70 -1.03 -0.53", "H -1.50 0.82 0.25", "H 0.00 1.93 0.06", "H 1.49 0.88 0.54", "H 1.87 -1.12 -0.96"], "top_of_the_path": ["Ru 0.09 -0.94 -0.17", "B -1.25 3.62 0.12", "N 0.00 2.95 0.14", "B 2.48 -2.93 -0.27", "N 2.49 -1.49 -0.43", "B 2.51 1.47 -0.17", "N 3.73 0.72 -0.22", "B 1.24 3.62 0.03", "N 2.49 2.89 -0.06", "B 3.72 -0.73 -0.25", "N -3.75 0.72 0.17", "B -2.48 -2.92 0.11", "N -1.25 -3.63 0.04", "B -3.73 -0.73 0.16", "N -2.50 -1.48 0.27", "B -2.53 1.47 0.16", "N -2.51 2.89 0.15", "B 0.00 -2.88 -0.13", "N 1.24 -3.65 -0.23", "H 0.34 -1.14 1.36", "H -1.73 -1.08 0.84", "H -1.49 0.86 0.13", "H 0.00 1.95 0.22", "H 1.47 0.86 -0.24", "H 1.81 -1.10 -1.12"]}, "notes_on_the_results": {"doubts": ["2 of the proposed minima didn't relax in DFT, and could be lower.", "At the landing from above the guest has pulled one of the sheet's atoms from its place, so the opening has changed."]}, "run_times": ["relaxation with r²SCAN+rVV10 in our DFT code (2 atoms): 4 s on 8 vCPUs (AMD EPYC).", "starting structures, relaxed by the learned potential PET-MAD-S 1.6 (72 atoms): 82 s on 4 vCPUs (AMD EPYC).", "r²SCAN+rVV10 relaxations in our DFT code, with searches for lower electronic states, 12 runs (72 to 73 atoms): 33 to 1,931 s each on 16 vCPUs (AMD EPYC, Intel Xeon).", "a search for resting places and paths, by the learned potential PET-MAD-S 1.6 (73 atoms): 611 s on 8 vCPUs (Intel Xeon).", "r²SCAN+rVV10 climbing elastic band in our DFT code, with a search for lower electronic states at its top, 4 runs (73 atoms): 479 to 4,224 s each on 16 vCPUs (AMD EPYC, Intel Xeon).", "single points in our DFT code, with searches for lower electronic states, by r²SCAN+rVV10, rev-vdW-DF2, RPBE, 4 runs (1 to 73 atoms): 44 to 334 s each on 16 vCPUs (AMD EPYC, Intel Xeon).", "HSE06+rVV10 single point in our DFT code, started from r²SCAN+rVV10's, with searches for lower electronic states, 2 runs (73 atoms): 25 to 69 s each on one H100.", "single points in our DFT code, with searches for lower electronic states, by r²SCAN+rVV10 (72 atoms): 156 s on 16 vCPUs (Intel Xeon).", "HSE06+rVV10 single point in our DFT code, started from r²SCAN+rVV10's, with searches for lower electronic states, 2 runs (1 to 72 atoms): 16 to 22 s each on one H200.", "r²SCAN+rVV10 relaxation of the solid metal in our DFT code (2 atoms): 12 s on 8 vCPUs (AMD EPYC)."]}